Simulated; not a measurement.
{"formula": "Na4OBr2", "space_group": "I4/mmm", "property": "Bader charges", "method": {"name": "r²SCAN, with Bader's analysis of the density", "program": "our DFT code", "known_error": "In our tests on over 100 crystals, our DFT code's and VASP's mean charges of an element differed by 0.01 e in the median, and by about 0.3 e at most, in perchlorates, where our DFT code's match a calculation with all the electrons."}, "notes": ["A Bader charge is not an oxidation state: in a salt it's usually smaller, and in an alloy it also counts how the atoms share the space.", "Our own script averages the atoms' charges, and gives any maximum of the density on a bond between two like atoms of a non-metal or metalloid to those atoms.", "The remaining notes are on the crystal's structure and ground state.", "The gap in r²SCAN is typically 20 to 30% too narrow, by our tests."], "values": {"mean_charges_e": {"Na": 0.86, "O": -1.61, "Br": -0.9}, "mean_basin_volumes_Å3": {"Na": 9.6, "O": 21.0, "Br": 45.0}}, "structure": {"cell": {"a": 4.484, "c": 14.853}, "sites": [["Na", "4c", 0, 0.5, 0], ["Na", "4e", 0, 0, 0.1521], ["O", "2a", 0, 0, 0], ["Br", "4e", 0, 0, 0.3495]], "relaxed_in": "r²SCAN", "starting_structure": "a measured one from the Crystallography Open Database"}, "ground_state": {"method": "r²SCAN", "program": "our DFT code", "energy_above_hull_meV_per_atom": 1, "magnetic_order": "none"}, "run_times": {"this_property": ["Our DFT code, r²SCAN single point with Bader charges (7 atoms, 243 k-points): 5 s on 4 vCPUs (AMD EPYC)."]}}